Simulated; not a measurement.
{"formula": "PtAs2", "space_group": "Pa-3", "property": "the gap in a hybrid whose share of exact exchange follows the crystal's screening", "method": {"name": "a dielectric-dependent hybrid, starting from the crystal as relaxed in r²SCAN", "program": "dft", "run_in": "DD-r²SCANH", "by_quantity": ["band gap: DD-r²SCANH; without spin–orbit coupling, which may invert its bands"], "in_general": "DD-r²SCANH is r²SCAN with a share 1/ε∞ of exact exchange at every range. Elements beyond Ni bring spin–orbit coupling, except beside some lanthanides. Zero-point motion, narrowing wide gaps by up to 1 eV, is omitted. Allowing for both, over 39 solids (Riemelmoser et al., 2026, Nat. Commun. 17, 8323) its mean error was 0.1 eV for gaps under 4.5 eV and 0.4 above. HSE06 rivals it only below 2 eV. The DFT code gives the permittivity and the levels, and our own scripts find the band edges among them.", "caveats": ["This hybrid has no fitted number, but its authors chose r²SCAN as its base by agreement with measured band gaps, and this crystal may have been among those compared."]}, "notes": ["The DFT code calculated the crystal as relaxed in r²SCAN, with no atom moved, in the dielectric-dependent hybrid DD-r²SCANH, which here is r²SCAN with 4.2% exact exchange at every range.", "That share is the inverse of the electronic permittivity, which by perturbation theory in r²SCAN is 23.6."], "caution": "Some of these results are doubtful; see the notes after them.", "values": {"band_gap_by_DD-r²SCANH_in_eV": null, "excess_of_the_least_direct_gap_over_the_band_gap_by_DD-r²SCANH_in_eV": null, "electronic_permittivity_by_r²SCAN": 23.64}, "structure": {"cell": {"a": 6.009}, "sites": [["Pt", "4a", 0, 0, 0], ["As", "8c", 0.384, 0.384, 0.384]], "relaxed_in": "r²SCAN", "starting_structure": "a measured one from the Crystallography Open Database"}, "notes_on_the_results": {"notes": ["Band gap in DD-r²SCANH, without spin–orbit coupling: 0.50 eV, indirect, from a point near k = (0.37, 0.37, 0) to R. The least direct gap is 1.27 eV, at R. Here k is in the reciprocal axes of the conventional cell.", "The gap with the coupling isn't given. With the coupling, r²SCAN's gap is 0.38 eV, but it may be one between inverted bands, which this hybrid would misjudge. In an ordinary gap the coupling makes about the same change in r²SCAN and in the hybrid, and that couldn't be shown here."], "on_the_method": {"caveats": ["The gap with the coupling isn't given. With the coupling, r²SCAN's gap is 0.38 eV, but it may be one between inverted bands, which this hybrid would misjudge."]}}, "run_times": {"this_calculation": ["r²SCAN DFPT permittivity and Born charges with their ground state (12 atoms, 5×5×5 k-mesh, 10×10×10 k-mesh for the field's response in a reduced basis): 2.8 min on 16 vCPUs (AMD EPYC).", "r²SCAN-based global hybrid single point (12 atoms, 5×5×5 k-mesh): 44 s on 16 vCPUs (AMD EPYC).", "r²SCAN-based global hybrid single point with band energies (12 atoms, 5×5×5 k-mesh, bands at 3 k-points): 59 s on 16 vCPUs (AMD EPYC).", "r²SCAN+SOC single point with band energies (12 atoms, 54 k-points, with a search for the band edges over many further k-points): 5.8 min on 16 vCPUs (AMD EPYC).", "Together these used 2.8 vCPU-hours."]}}